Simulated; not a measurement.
{"formula": "Ho2O2Se", "space_group": "P-3m1", "property": "relaxed structure and formation energy", "method": {"name": "r²SCAN", "program": "our DFT code", "known_error": "On compounds of trivalent lanthanides with 4f in the core in our tests, it missed measured volumes by 1.5% and five formation enthalpies by 0.1 eV per atom on average. Its competing phases and elements may have used one too. Put on one zero, their energies agreed within 0.13 meV per atom in nine of ten, but about one magnetic run in fifty ended in another state."}, "notes": ["A learned potential took the relaxation's first steps, and DFT finished it. No distortion of lower symmetry was looked for, except any that an order of spins or orbitals brings, so the crystal may be unstable against one.", "The hull is built from a list of measured and predicted phases of these elements, in the same method. Most of those were relaxed by a learned potential and then loosely by DFT, which in a few left the potential's cell as it was.", "Ho is calculated as trivalent, with its 4f electrons held in the core, so their moment and levels are left out. Its PAW file is pslibrary's, regenerated with an added f projector that was set by agreement with VASP.", "The gap in r²SCAN is usually too narrow, but the 4f levels that are left out, above all Pr's and Tb's, can really lie inside a wide gap, and make the real one narrower still."], "values": {"formation_energy_eV_per_atom": -3.467, "energy_above_hull_meV_per_atom": 0, "band_gap_eV": 2.53, "gap_is_direct": false, "least_direct_gap_eV": 2.77, "density_g_per_cm3": 8.67, "volume_Å3_per_atom": 16.89, "magnetic_order_without_4f_moments": "none", "dimensions_of_bonding": 3, "is_polar": false, "nearest_neighbours_Å": {"Ho–O": 2.25, "Ho–Se": 2.95}, "neighbours": {"Ho": "4 O (1 at 2.25 and 3 at 2.26 Å) and 3 Se at 2.95 Å", "O": "4 Ho (1 at 2.25 and 3 at 2.26 Å)", "Se": "6 Ho at 2.95 Å"}, "shortest_distances_of_other_pairs_Å": {"Ho–Ho": 3.57}, "lowest_mixture_of_other_formulas": [{"formula": "Ho2O3", "space_group": "Ia-3", "share_of_atoms": 0.5, "formation_energy_eV_per_atom": -3.938, "structure_is_from": "the Materials Project"}, {"formula": "Ho2OSe2", "space_group": "Pnma", "share_of_atoms": 0.5, "formation_energy_eV_per_atom": -2.811, "structure_is_by_analogy": true}], "energy_above_that_mixture_meV_per_atom": -93}, "measured": ["Measured at an unlisted temperature: a = 3.807 Å and c = 6.766 Å (Eick, Acta Crystallographica 13, 161, 1960; COD 2310836). The relaxed volume is 0.5% smaller. In the measured cell, the relaxed fractional coordinates put every atom within 0.04 Å of its measured place.", "Measured: volume 16.98 Å³/atom (diffraction)."], "structure": {"cell": {"a": 3.8, "c": 6.754}, "sites": [["Ho", "2d", "1/3", "2/3", 0.2915], ["O", "2d", "1/3", "2/3", 0.6253], ["Se", "1a", 0, 0, 0]], "relaxed_in": "r²SCAN", "before_relaxation": {"source": "a measured one from the Crystallography Open Database", "space_group": "P-3m1", "cell": {"a": 3.807, "c": 6.766}, "sites": [["Ho", "2d", "1/3", "2/3", 0.29], ["O", "2d", "1/3", "2/3", 0.62], ["Se", "1a", 0, 0, 0]]}}, "notes_on_the_results": {"notes": ["The formation energy is relative to hcp Ho (with weak ferromagnetic 5d moments in r²SCAN; another order or stacking of that metal may lie slightly lower), O₂ molecules and trigonal Se.", "An estimate puts this formula's other structure higher. It rests on a stored DFT result in VASP's r²SCAN+rVV10, shifted by a fit to the scale of our DFT code's r²SCAN. Only the shift depends on a structure that a learned potential relaxed. The nearest is in space group I4/mmm, and is estimated to lie about 40 meV per atom higher.", "The relaxed crystal is itself among the listed phases, one from the Materials Project, and the Materials Project or the COD lists a sample in its space group.", "Formation energies here have false steps from one lanthanide to the next. In our tests against measurement, and relative to La₂O₃, the sesquioxides in plain r²SCAN are bound too weakly by 0.4 eV for each Pr, 0.25 for Nd and 0.1 for Sm, and too strongly for Tb to Tm. The steps are smaller in alloys. The energy above the hull mostly cancels these steps. These calculations overstate the lanthanides' contraction. In our r²SCAN tests against measured cells, insulators' volumes were typically 2% too large with Pr or Nd and 1 to 2% too small with Dy to Tm, against 0.5% too large with Y, La or Lu.", "No moments survive from a start with parallel spins.", "The band gap is indirect, from A to K. The least direct gap lies at Γ."]}, "run_times": {"relaxation_and_ground_state": ["Our DFT code, r²SCAN single point, 2 runs (5 atoms): 5 s (144 k-points, spin-polarised) and 7 s (576 k-points) on 4 vCPUs (AMD EPYC).", "Our DFT code, r²SCAN relaxation (5 atoms, 144 k-points, 6 steps): 7 s on 4 vCPUs (AMD EPYC).", "Our DFT code, r²SCAN single point with band energies, 2 runs (5 atoms, 144 k-points): 5 s (bands at 20 k-points) and 6 s (bands at 111 k-points) on 4 vCPUs (AMD EPYC).", "Together these used 2.0 vCPU-minutes."]}}